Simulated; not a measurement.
{"formula": "LaIrO5", "space_group": "P-1", "property": "pair of antisites", "of": {"defect": "Ir and La on each other's sites", "charge": 0}, "method": {"name": "r²SCAN supercell, relaxed in a fixed cell", "program": "dft", "known_error": "It wasn't checked against measurement; in seven tests a larger cell changed it by up to 0.34 eV, and may change it by more where the two atoms aren't neighbours or leave their sites."}, "notes": ["An element's sites are numbered in the order in which the structure lists them.", "The values leave out spin–orbit coupling.", "The remaining notes are on the crystal's structure and ground state.", "The ground state's two gaps alone don't show whether spin–orbit coupling has inverted the bands.", "Without a U, r²SCAN can turn an insulating oxide or halide with moments into a metal.", "The magnetic orders were compared without spin–orbit coupling, which is strong on Ir, and can change which is lowest.", "r²SCAN can give a metal moments that are too large, or that the real one lacks, and can choose the wrong order."], "caution": "The crystal's structure or ground state is in some doubt; see the notes after the results.", "structure": {"cell": {"a": 5.613, "b": 5.681, "c": 7.522, "alpha": 69.82, "beta": 70.16, "gamma": 71.7}, "sites": [["La", "2i", 0.4409, 0.5569, 0.2486], ["Ir", "1a", 0, 0, 0], ["Ir", "1b", 0, 0, 0.5], ["O", "2i", 0.0112, 0.8665, 0.2821], ["O", "2i", 0.2054, 0.2192, 0.3364], ["O", "2i", 0.2486, 0.1767, 0.9391], ["O", "2i", 0.2614, 0.7059, 0.9624], ["O", "2i", 0.299, 0.7328, 0.5322]], "relaxed_in": "r²SCAN", "starting_structure": "a calculated one from the Alexandria database"}, "values": {"energy_to_exchange_two_nearby_atoms_eV": null}, "ground_state": {"method": "r²SCAN", "program": "dft", "energy_above_hull_meV_per_atom": 147, "magnetic_order": "antiferromagnetic", "kind_of_order_is_decided_in_this_method": false}, "notes_on_the_results": {"notes": ["Its energy isn't settled. The relaxation of one of its forms didn't finish, and that may lie lower than the rest. It moves atoms over 5.1 Å away by up to 0.5 Å, so the whole supercell is changing its structure. With both atoms back on their own sites, the supercell doesn't return to the crystal's state, but stays 0.22 eV above it. In a supercell of 84 atoms that repeats every 10.9 Å, the calculation gave 2.44 eV for the exchange of Ir1–La (4.17 Å). Relaxed again without the swap, the supercell stays 0.22 eV above the undistorted crystal, so the swap is set against the undistorted one, with only 0.05 eV taken off for that. The cell's net moment changed by 3.22 μB. A lone swap's energy in this crystal may be very different, so nothing here counts as a value. A learned potential (PET-OMat) finds the crystal itself ready to distort, which may be its own error, so DFT started from the undistorted crystal. Other minima weren't looked for, and one may be lower.", "The remaining notes are on the crystal's structure and ground state.", "The crystal's relaxation began in space group C2/c with 14 atoms in the primitive cell, and didn't keep that symmetry.", "The magnetic order is undecided, since the lowest states are too close to rank with confidence.", "Against the structure on which the magnetic orders were first compared, the lowest one's relaxation strains the crystal by up to 2.4% and shifts atoms by up to 0.52 Å."]}, "run_times": {"this_property": ["The learned potential PET-OMat, relaxations of a supercell with an antisite pair (84 atoms, 10 defect positions): 2.0 min on 16 vCPUs (AMD EPYC).", "r²SCAN relaxation in a fixed cell, with its SCF unconverged, 3 runs (84 atoms, 18 k-points, spin-polarised): from 90 min (9 steps) to 3.0 h (18 steps) on 16 vCPUs, summing to 6.0 h.", "r²SCAN relaxation in a fixed cell (84 atoms, 18 k-points, spin-polarised, 33 steps): 4.3 h on 32 vCPUs (AMD EPYC).", "r²SCAN relaxation in a fixed cell, 7 runs (84 atoms, 18 k-points, spin-polarised): from 1.9 h (20 steps) to 4.8 h (39 steps) on 16 vCPUs, summing to 21 h.", "r²SCAN single point, 14 runs (spin-polarised): from 55 s (28 atoms, 54 k-points) to 17 min (84 atoms, 18 k-points) on 16 vCPUs, summing to 2.2 h.", "r²SCAN single point, 3 runs (84 atoms, 140 k-points, spin-polarised): 52 to 89 min each on 32 vCPUs (AMD EPYC), summing to 3.3 h.", "r²SCAN relaxation in a fixed cell, unfinished, 2 runs (84 atoms, 18 k-points, spin-polarised): 5.0 h each on 32 vCPUs (AMD EPYC).", "r²SCAN relaxation in a fixed cell, unfinished (84 atoms, 18 k-points, spin-polarised): 5.0 h on 16 vCPUs (AMD EPYC).", "Together these used 1115 vCPU-hours.", "Its runs, timed or not, include those on the perfect crystal."]}}